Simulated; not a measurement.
{"formula": "Pd2Al13", "space_group": "P-1", "property": "orbital make-up of the electronic states", "method": {"name": "r²SCAN, with Löwdin's projections of the states", "program": "our DFT code", "known_error": "In our tests on 61 crystals, our DFT code and VASP agreed within 0.05 eV on a centre and 1 point on a share nine times in ten, but another choice of orbitals often changes a share by 10 to 60% of itself, and typically moves a centre by 0.1 eV, or by 0.3 for an early metal's d and 0.7 for a metal's p."}, "notes": ["Our DFT code projects the states on free atoms' orbitals, made orthogonal by Löwdin's method, and our own script averages over energy, so counts and shares are approximate.", "A shell's centre is the mean energy of the middle 80% of its filled states, over all its element's atoms, and its marks are the means around their 10% and 90% points. Its count includes its share of the bonds, so a formally empty shell has one too.", "Energies are from the Fermi level, and states are counted down to −12 eV, or −17 for Al 3p. A shell may have gaps between its marks, so its centre is a mean and needn't be a level. Weight in a distant band can pull a mark far out, and the centre too.", "Densities of states are of both spins, and are converged to about 5%, except beside narrow peaks and in dips. Those at the Fermi level are averaged over about 0.1 eV, so beside a steep edge they take in its tail.", "The rest of the states lies in shells that aren't named, such as most elements' outer s, or in no orbital, as between the atoms. Most metals' empty p shells aren't projected on, so their neighbours' counts and shares take in part of that weight."], "values": {"filled_shells": {"Pd 4d": {"electrons_per_atom": 9.3, "centre_eV": -4.31, "lower_mark_eV": -5.9, "upper_mark_eV": -2.5}, "Al 3p": {"electrons_per_atom": 2.1, "centre_eV": -4.57, "lower_mark_eV": -9.0, "upper_mark_eV": -0.9}}, "states_at_the_fermi_level_per_eV_per_atom": 0.33, "mean_states_per_eV_per_atom_in_ranges_from_the_fermi_level": {"−1.5 to 0 eV": 0.33, "−0.3 to 0 eV": 0.32, "0 to 0.3 eV": 0.35, "0 to 1.5 eV": 0.36}, "shares_at_the_fermi_level_percent": {"Al 3p": 60, "Pd 4d": 9, "the rest": 31}, "states_at_the_fermi_level_per_eV_per_atom_of_its_element": {"Pd 4d": 0.21, "Al 3p": 0.23}}, "structure": {"cell": {"a": 4.805, "b": 6.361, "c": 8.32, "alpha": 72.15, "beta": 74.27, "gamma": 82.18}, "sites": [["Pd", "2i", 0.154, 0.7926, 0.4635], ["Al", "1a", 0, 0, 0], ["Al", "2i", 0.0538, 0.4034, 0.731], ["Al", "2i", 0.2056, 0.1932, 0.2129], ["Al", "2i", 0.2647, 0.6038, 0.9336], ["Al", "2i", 0.3133, 0.0069, 0.6595], ["Al", "2i", 0.407, 0.4013, 0.401], ["Al", "2i", 0.477, 0.7974, 0.1354]], "relaxed_in": "r²SCAN", "starting_structure": "a calculated one from the Alexandria database"}, "ground_state": {"method": "r²SCAN", "program": "our DFT code", "energy_above_hull_meV_per_atom": 56, "magnetic_order": "none"}, "notes_on_the_results": {"notes": ["Within 1.5 eV of the Fermi level the density of states, per eV and atom and averaged over about 0.1 eV, is highest (0.40) at the upper end of that range. Within 1.5 eV of the Fermi level it is lowest (0.31) at −0.65 eV."]}, "run_times": {"this_property": ["Our DFT code, r²SCAN single point with density of states (15 atoms, 240 k-points, 1,386-point k-mesh for the density of states): 52 s on 16 vCPUs (AMD EPYC)."]}}